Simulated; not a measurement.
{"material": "amorphous Sr₀.₉Si₀.₁O₁.₁ on 4H-SiC", "family": "amorphous insulators on GaN and silicon carbide", "design": {"channel": "4H-SiC", "host": "Sr", "guest": "Si", "share": 0.1, "nitrogen": 0}, "what": "one periodic stack of amorphous Sr₀.₉Si₀.₁O₁.₁ and 4H-SiC(0001), with two interfaces", "formula": "Sr41C120H24O63Si125", "method": "Quenched from the melt with the learned potential PET-MAD, and partly relaxed in r²SCAN with the channel's inner planes held. The barriers use this stack's line-up, HSE06 edges for the channel, and dielectric-dependent PBE0 edges for the vibrating glass. The channel is two mirrored halves, whose backs are capped with hydrogen and face each other across a gap.", "check_against_measurements": {"summary": "Barriers for holes were compared with 18 photoemission values from three groups, mostly of simple oxides on GaN. A change of insulator within one group's values was 0.63 eV off, against 1.03 eV for predicting no change, but among the metal oxides alone it was hardly better than predicting no change. Barriers for electrons failed the same check (1.6 eV off, no better than no change), and oxynitrides, the interface's own dipole and the other properties are unchecked.", "properties": {"barrier for holes": {"bar": "missed, with an error in a change of 0.63 eV, where 0.5 was allowed and predicting no change gives 1.03", "least_change_taken_as_resolved": "0.65 eV"}}, "failed": {"barrier for electrons": "an error in a change of 1.63 eV, against a bar of 0.50 and 1.60 for predicting no change"}}, "caveats": ["The hybrid's gaps of these glasses can miss those of real films by about 2 eV either way. Silica's is 9.9 eV against a measured 8.9 (Afanas'ev and Stesmans, 2000), and MgO's barriers on GaN are 2.3 eV for holes and 0.1 for electrons, against a measured 1.2 and 2.8 (Supardan and colleagues, 2019)."], "caution": "Some of these results are doubtful; see the notes after them.", "quench_ps": 13.8, "barriers_ev": {"electrons": -0.46, "holes": 2.04}, "r2scan_gap_at_one_k_point_ev": 1.741, "largest_force_left_ev_angstrom": 0.092, "structure_from_learned_potential": {"lattice_angstrom": [[9.228, 5.328, 0.0], [-9.228, 5.328, 0.0], [0.0, 0.0, 51.242]], "sites_fractional": [["Si", 0.0004, 0.4992, 0.5357], ["Si", 0.1704, 0.836, 0.5365], ["Si", 0.9995, 0.0025, 0.5371], ["Si", 0.1601, 0.331, 0.5353], ["Si", 0.3305, 0.6653, 0.5258], ["Si", 0.3351, 0.1702, 0.5359], ["Si", 0.4942, 0.5014, 0.5337], ["Si", 0.6633, 0.8296, 0.5367], ["Si", 0.4989, 0.0042, 0.5357], ["Si", 0.6683, 0.347, 0.5368], ["Si", 0.8427, 0.6739, 0.5346], ["Si", 0.8287, 0.1695, 0.5379], ["C", 0.1646, 0.6681, 0.5222], ["C", 0.3333, 0.0019, 0.523], ["C", 0.1662, 0.1676, 0.5233], ["C", 0.3275, 0.4973, 0.5209], ["C", 0.4998, 0.8347, 0.5228], ["C", 0.499, 0.3369, 0.5226], ["C", 0.6677, 0.6673, 0.5231], ["C", 0.8293, 0.0003, 0.5246], ["C", 0.6653, 0.1727, 0.5241], ["C", 0.8372, 0.5044, 0.5227], ["C", 0.0063, 0.8401, 0.5228], ["C", 0.9955, 0.3316, 0.5229], ["Si", 0.165, 0.6669, 0.4849], ["Si", 0.333, 0.0009, 0.4862], ["Si", 0.1661, 0.1661, 0.4864], ["Si", 0.332, 0.4981, 0.4844], ["Si", 0.5014, 0.8348, 0.4851], ["Si", 0.5002, 0.3335, 0.486], ["Si", 0.6678, 0.6671, 0.4861], ["Si", 0.8329, 0.0002, 0.4869], ["Si", 0.6667, 0.1686, 0.4867], ["Si", 0.8335, 0.5, 0.4861], ["Si", 0.0017, 0.8354, 0.4862], ["Si", 0.998, 0.3319, 0.4862], ["C", 0.1667, 0.5, 0.4735], ["C", 0.3333, 0.8333, 0.4735], ["C", 0.1667, 1.0, 0.4735], ["C", 0.3333, 0.3333, 0.4735], ["C", 0.5, 0.6667, 0.4735], ["C", 0.5, 0.1667, 0.4735], ["C", 0.6667, 0.5, 0.4735], ["C", 0.8333, 0.8333, 0.4735], ["C", 0.6667, 1.0, 0.4735], ["C", 0.8333, 0.3333, 0.4735], ["C", 0.0, 0.6667, 0.4735], ["C", 0.0, 0.1667, 0.4735], ["Si", 0.1667, 0.5, 0.4365], ["Si", 0.3333, 0.8333, 0.4365], ["Si", 0.1667, 1.0, 0.4365], ["Si", 0.3333, 0.3333, 0.4365], ["Si", 0.5, 0.6667, 0.4365], ["Si", 0.5, 0.1667, 0.4365], ["Si", 0.6667, 0.5, 0.4365], ["Si", 0.8333, 0.8333, 0.4365], ["Si", 0.6667, 1.0, 0.4365], ["Si", 0.8333, 0.3333, 0.4365], ["Si", 0.0, 0.6667, 0.4365], ["Si", 0.0, 0.1667, 0.4365], ["C", 0.1667, 0.6667, 0.4242], ["C", 0.3333, 0.0, 0.4242], ["C", 0.1667, 0.1667, 0.4242], ["C", 0.3333, 0.5, 0.4242], ["C", 0.5, 0.8333, 0.4242], ["C", 0.5, 0.3333, 0.4242], ["C", 0.6667, 0.6667, 0.4242], ["C", 0.8333, 0.0, 0.4242], ["C", 0.6667, 0.1667, 0.4242], ["C", 0.8333, 0.5, 0.4242], ["C", 0.0, 0.8333, 0.4242], ["C", 0.0, 0.3333, 0.4242], ["Si", 0.1667, 0.6667, 0.3874], ["Si", 0.3333, 0.0, 0.3874], ["Si", 0.1667, 0.1667, 0.3874], ["Si", 0.3333, 0.5, 0.3874], ["Si", 0.5, 0.8333, 0.3874], ["Si", 0.5, 0.3333, 0.3874], ["Si", 0.6667, 0.6667, 0.3874], ["Si", 0.8333, 0.0, 0.3874], ["Si", 0.6667, 0.1667, 0.3874], ["Si", 0.8333, 0.5, 0.3874], ["Si", 0.0, 0.8333, 0.3874], ["Si", 0.0, 0.3333, 0.3874], ["C", 1.0, 0.5, 0.3752], ["C", 0.1667, 0.8333, 0.3752], ["C", 0.0, 0.0, 0.3752], ["C", 0.1667, 0.3333, 0.3752], ["C", 0.3333, 0.6667, 0.3752], ["C", 0.3333, 0.1667, 0.3752], ["C", 0.5, 0.5, 0.3752], ["C", 0.6667, 0.8333, 0.3752], ["C", 0.5, 1.0, 0.3752], ["C", 0.6667, 0.3333, 0.3752], ["C", 0.8333, 0.6667, 0.3752], ["C", 0.8333, 0.1667, 0.3752], ["Si", 1.0, 0.5, 0.3383], ["Si", 0.1667, 0.8333, 0.3383], ["Si", 0.0, 0.0, 0.3383], ["Si", 0.1667, 0.3333, 0.3383], ["Si", 0.3333, 0.6667, 0.3383], ["Si", 0.3333, 0.1667, 0.3383], ["Si", 0.5, 0.5, 0.3383], ["Si", 0.6667, 0.8333, 0.3383], ["Si", 0.5, 1.0, 0.3383], ["Si", 0.6667, 0.3333, 0.3383], ["Si", 0.8333, 0.6667, 0.3383], ["Si", 0.8333, 0.1667, 0.3383], ["C", 0.1667, 0.6667, 0.3259], ["C", 0.3333, 0.0, 0.3259], ["C", 0.1667, 0.1667, 0.3259], ["C", 0.3333, 0.5, 0.3259], ["C", 0.5, 0.8333, 0.3259], ["C", 0.5, 0.3333, 0.3259], ["C", 0.6667, 0.6667, 0.3259], ["C", 0.8333, 0.0, 0.3259], ["C", 0.6667, 0.1667, 0.3259], ["C", 0.8333, 0.5, 0.3259], ["C", 0.0, 0.8333, 0.3259], ["C", 0.0, 0.3333, 0.3259], ["H", 0.1667, 0.6667, 0.3051], ["H", 0.3333, 0.0, 0.3051], ["H", 0.1667, 0.1667, 0.3051], ["H", 0.3333, 0.5, 0.3051], ["H", 0.5, 0.8333, 0.3051], ["H", 0.5, 0.3333, 0.3051], ["H", 0.6667, 0.6667, 0.3051], ["H", 0.8333, 0.0, 0.3051], ["H", 0.6667, 0.1667, 0.3051], ["H", 0.8333, 0.5, 0.3051], ["H", 0.0, 0.8333, 0.3051], ["H", 0.0, 0.3333, 0.3051], ["Si", 0.004, 0.5022, 0.0015], ["Si", 0.172, 0.8358, 0.0003], ["Si", 0.9985, 0.0019, 0.0005], ["Si", 0.1673, 0.3319, 0.9975], ["Si", 0.3357, 0.6683, 0.0022], ["Si", 0.3358, 0.1679, 0.9973], ["Si", 0.502, 0.5024, 0.9976], ["Si", 0.6696, 0.8359, 0.0006], ["Si", 0.5014, 0.0014, 0.0007], ["Si", 0.6757, 0.3409, 0.0002], ["Si", 0.837, 0.6668, 0.0004], ["Si", 0.8349, 0.1665, 0.0007], ["C", 0.169, 0.6689, 0.0132], ["C", 0.3358, 0.0027, 0.0123], ["C", 0.1686, 0.167, 0.0112], ["C", 0.3342, 0.4995, 0.0115], ["C", 0.5033, 0.8356, 0.013], ["C", 0.5036, 0.3355, 0.0107], ["C", 0.6692, 0.6681, 0.0114], ["C", 0.8341, 0.0009, 0.0137], ["C", 0.6682, 0.1692, 0.0115], ["C", 0.838, 0.503, 0.0138], ["C", 0.0037, 0.8359, 0.0113], ["C", 0.0021, 0.3337, 0.0118], ["Si", 0.1669, 0.6671, 0.0497], ["Si", 0.3336, 0.001, 0.049], ["Si", 0.1673, 0.1671, 0.0484], ["Si", 0.3333, 0.4992, 0.0486], ["Si", 0.5008, 0.8338, 0.0496], ["Si", 0.5003, 0.3337, 0.0482], ["Si", 0.6667, 0.6664, 0.0487], ["Si", 0.8336, 0.0002, 0.0498], ["Si", 0.6666, 0.1672, 0.049], ["Si", 0.8337, 0.5003, 0.0498], ["Si", 0.0009, 0.834, 0.0489], ["Si", 0.0007, 0.3331, 0.0489], ["C", 0.1667, 0.5, 0.0613], ["C", 0.3333, 0.8333, 0.0613], ["C", 0.1667, 1.0, 0.0613], ["C", 0.3333, 0.3333, 0.0613], ["C", 0.5, 0.6667, 0.0613], ["C", 0.5, 0.1667, 0.0613], ["C", 0.6667, 0.5, 0.0613], ["C", 0.8333, 0.8333, 0.0613], ["C", 0.6667, 1.0, 0.0613], ["C", 0.8333, 0.3333, 0.0613], ["C", 0.0, 0.6667, 0.0613], ["C", 0.0, 0.1667, 0.0613], ["Si", 0.1667, 0.5, 0.0983], ["Si", 0.3333, 0.8333, 0.0983], ["Si", 0.1667, 1.0, 0.0983], ["Si", 0.3333, 0.3333, 0.0983], ["Si", 0.5, 0.6667, 0.0983], ["Si", 0.5, 0.1667, 0.0983], ["Si", 0.6667, 0.5, 0.0983], ["Si", 0.8333, 0.8333, 0.0983], ["Si", 0.6667, 1.0, 0.0983], ["Si", 0.8333, 0.3333, 0.0983], ["Si", 0.0, 0.6667, 0.0983], ["Si", 0.0, 0.1667, 0.0983], ["C", 0.1667, 0.6667, 0.1106], ["C", 0.3333, 0.0, 0.1106], ["C", 0.1667, 0.1667, 0.1106], ["C", 0.3333, 0.5, 0.1106], ["C", 0.5, 0.8333, 0.1106], ["C", 0.5, 0.3333, 0.1106], ["C", 0.6667, 0.6667, 0.1106], ["C", 0.8333, 0.0, 0.1106], ["C", 0.6667, 0.1667, 0.1106], ["C", 0.8333, 0.5, 0.1106], ["C", 0.0, 0.8333, 0.1106], ["C", 0.0, 0.3333, 0.1106], ["Si", 0.1667, 0.6667, 0.1474], ["Si", 0.3333, 0.0, 0.1474], ["Si", 0.1667, 0.1667, 0.1474], ["Si", 0.3333, 0.5, 0.1474], ["Si", 0.5, 0.8333, 0.1474], ["Si", 0.5, 0.3333, 0.1474], ["Si", 0.6667, 0.6667, 0.1474], ["Si", 0.8333, 0.0, 0.1474], ["Si", 0.6667, 0.1667, 0.1474], ["Si", 0.8333, 0.5, 0.1474], ["Si", 0.0, 0.8333, 0.1474], ["Si", 0.0, 0.3333, 0.1474], ["C", 1.0, 0.5, 0.1596], ["C", 0.1667, 0.8333, 0.1596], ["C", 0.0, 0.0, 0.1596], ["C", 0.1667, 0.3333, 0.1596], ["C", 0.3333, 0.6667, 0.1596], ["C", 0.3333, 0.1667, 0.1596], ["C", 0.5, 0.5, 0.1596], ["C", 0.6667, 0.8333, 0.1596], ["C", 0.5, 1.0, 0.1596], ["C", 0.6667, 0.3333, 0.1596], ["C", 0.8333, 0.6667, 0.1596], ["C", 0.8333, 0.1667, 0.1596], ["Si", 1.0, 0.5, 0.1965], ["Si", 0.1667, 0.8333, 0.1965], ["Si", 0.0, 0.0, 0.1965], ["Si", 0.1667, 0.3333, 0.1965], ["Si", 0.3333, 0.6667, 0.1965], ["Si", 0.3333, 0.1667, 0.1965], ["Si", 0.5, 0.5, 0.1965], ["Si", 0.6667, 0.8333, 0.1965], ["Si", 0.5, 1.0, 0.1965], ["Si", 0.6667, 0.3333, 0.1965], ["Si", 0.8333, 0.6667, 0.1965], ["Si", 0.8333, 0.1667, 0.1965], ["C", 0.1667, 0.6667, 0.2089], ["C", 0.3333, 0.0, 0.2089], ["C", 0.1667, 0.1667, 0.2089], ["C", 0.3333, 0.5, 0.2089], ["C", 0.5, 0.8333, 0.2089], ["C", 0.5, 0.3333, 0.2089], ["C", 0.6667, 0.6667, 0.2089], ["C", 0.8333, 0.0, 0.2089], ["C", 0.6667, 0.1667, 0.2089], ["C", 0.8333, 0.5, 0.2089], ["C", 0.0, 0.8333, 0.2089], ["C", 0.0, 0.3333, 0.2089], ["H", 0.1667, 0.6667, 0.2297], ["H", 0.3333, 0.0, 0.2297], ["H", 0.1667, 0.1667, 0.2297], ["H", 0.3333, 0.5, 0.2297], ["H", 0.5, 0.8333, 0.2297], ["H", 0.5, 0.3333, 0.2297], ["H", 0.6667, 0.6667, 0.2297], ["H", 0.8333, 0.0, 0.2297], ["H", 0.6667, 0.1667, 0.2297], ["H", 0.8333, 0.5, 0.2297], ["H", 0.0, 0.8333, 0.2297], ["H", 0.0, 0.3333, 0.2297], ["Sr", 0.384, 0.0245, 0.6551], ["Sr", 0.9627, 0.0748, 0.715], ["O", 0.111, 0.4646, 0.7924], ["Sr", 0.3433, 0.1721, 0.7301], ["O", 0.5028, 0.4523, 0.7375], ["Sr", 0.8042, 0.1894, 0.6565], ["O", 0.0086, 0.0841, 0.8271], ["O", 0.9989, 0.5116, 0.9695], ["O", 0.833, 0.0154, 0.9251], ["Sr", 0.925, 0.8665, 0.6576], ["O", 0.8619, 0.2397, 0.7094], ["O", 0.3524, 0.8109, 0.8035], ["Sr", 0.0007, 0.384, 0.7468], ["O", 0.6864, 0.124, 0.7961], ["O", 0.4493, 0.7514, 0.7287], ["O", 0.8649, 0.6914, 0.5658], ["O", 0.5966, 0.2181, 0.6778], ["O", 0.3415, 0.8259, 0.6881], ["O", 0.354, 0.2319, 0.7938], ["O", 0.8723, 0.5295, 0.7542], ["Sr", 0.0924, 0.0578, 0.7868], ["Sr", 0.7162, 0.3815, 0.7148], ["O", 0.671, 0.3778, 0.5679], ["Sr", 0.6388, 0.3065, 0.7801], ["Sr", 0.6528, 0.4614, 0.6551], ["O", 0.8261, 0.143, 0.969], ["Sr", 0.9897, 0.8608, 0.8452], ["O", 0.0202, 0.5099, 0.5668], ["O", 0.6834, 0.8571, 0.9686], ["O", 0.494, 0.9901, 0.567], ["Sr", 0.6117, 0.036, 0.7056], ["Sr", 0.5321, 0.3422, 0.936], ["Sr", 0.3192, 0.4644, 0.7126], ["O", 0.5661, 0.489, 0.8029], ["Sr", 0.003, 0.7402, 0.7218], ["O", 0.1636, 0.3272, 0.9663], ["Sr", 0.4997, 0.0141, 0.8304], ["O", 0.3443, 0.174, 0.5677], ["O", 0.7214, 0.7145, 0.6309], ["Si", 0.3411, 0.8342, 0.957], ["O", 0.9979, 0.0032, 0.5688], ["Si", 0.4534, 0.3381, 0.8187], ["O", 0.8717, 0.8481, 0.7409], ["Si", 0.8239, 0.0008, 0.9556], ["O", 0.1605, 0.3366, 0.5665], ["O", 0.3263, 0.3281, 0.9101], ["Sr", 0.859, 0.4379, 0.8813], ["O", 0.8692, 0.5251, 0.9251], ["Sr", 0.2399, 0.2656, 0.6562], ["O", 0.1564, 0.2605, 0.7463], ["Sr", 0.5085, 0.9376, 0.7675], ["O", 0.1743, 0.0975, 0.6915], ["Sr", 0.5854, 0.18, 0.5961], ["O", 0.7427, 0.9174, 0.6842], ["O", 0.5863, 0.992, 0.6293], ["O", 0.8247, 0.6262, 0.6889], ["O", 0.3371, 0.6904, 0.9702], ["Sr", 0.6659, 0.6079, 0.5892], ["Sr", 0.1355, 0.2346, 0.8661], ["Sr", 0.1872, 0.5957, 0.8376], ["Sr", 0.3274, 0.3479, 0.5951], ["O", 0.8233, 0.1751, 0.5699], ["O", 0.424, 0.961, 0.8736], ["Si", 0.3053, 0.755, 0.7175], ["Sr", 0.4152, 0.2021, 0.8755], ["O", 0.4851, 0.9803, 0.9684], ["Sr", 0.1299, 0.7017, 0.7809], ["O", 0.8483, 0.6511, 0.9687], ["O", 0.1818, 0.8238, 0.5683], ["O", 0.1658, 0.5896, 0.7161], ["Sr", 0.1919, 0.8285, 0.894], ["O", 0.3357, 0.1631, 0.9659], ["O", 0.8883, 0.4318, 0.6331], ["O", 0.4527, 0.5065, 0.6743], ["O", 0.0097, 0.3656, 0.8575], ["O", 0.3544, 0.3562, 0.8405], ["Sr", 0.1428, 0.1185, 0.9321], ["O", 0.1956, 0.8344, 0.968], ["Sr", 0.9844, 0.6426, 0.5985], ["O", 0.639, 0.81, 0.5685], ["Sr", 0.8071, 0.9869, 0.598], ["O", 0.0412, 0.6728, 0.8607], ["Sr", 0.3398, 0.444, 0.777], ["O", 0.0017, 0.8116, 0.799], ["O", 0.5014, 0.5079, 0.9663], ["Sr", 0.9228, 0.2447, 0.8164], ["Sr", 0.6604, 0.6997, 0.7112], ["O", 0.5424, 0.2644, 0.8311], ["O", 0.7147, 0.3685, 0.9683], ["O", 0.0056, 0.1518, 0.6316], ["Si", 0.8635, 0.5177, 0.9556], ["Sr", 0.1731, 0.9989, 0.5967], ["O", 0.6205, 0.2536, 0.9008], ["Sr", 0.5301, 0.7471, 0.651], ["O", 0.5544, 0.156, 0.7418], ["Sr", 0.3819, 0.7585, 0.5865], ["O", 0.2634, 0.8467, 0.7384], ["Sr", 0.7793, 0.6732, 0.7768], ["O", 0.3546, 0.8206, 0.9267], ["O", 0.1443, 0.0198, 0.8846], ["O", 0.4654, 0.5077, 0.5645], ["O", 0.2674, 0.5853, 0.6232], ["Sr", 0.0185, 0.354, 0.6002], ["O", 0.9678, 0.9962, 0.9684], ["Sr", 0.3232, 0.5107, 0.9376], ["Sr", 0.1185, 0.6215, 0.6556], ["Sr", 0.5952, 0.0264, 0.909], ["O", 0.1202, 0.8285, 0.635], ["O", 0.3922, 0.2177, 0.6273]]}, "structure_after_r2scan": {"lattice_angstrom": [[9.228, 5.328, 0.0], [-9.228, 5.328, 0.0], [0.0, 0.0, 51.242]], "sites_fractional": [["Si", 0.0001, 0.4968, 0.5354], ["Si", 0.1703, 0.8338, 0.5362], ["Si", 0.0006, 0.0012, 0.5367], ["Si", 0.1604, 0.3297, 0.535], ["Si", 0.3305, 0.6645, 0.5259], ["Si", 0.3347, 0.1681, 0.5355], ["Si", 0.4933, 0.4995, 0.5334], ["Si", 0.6631, 0.8279, 0.5364], ["Si", 0.4981, 0.0029, 0.5354], ["Si", 0.6677, 0.3457, 0.5364], ["Si", 0.8435, 0.6728, 0.5344], ["Si", 0.8287, 0.1681, 0.5375], ["C", 0.1645, 0.6662, 0.5222], ["C", 0.3328, 0.0003, 0.5228], ["C", 0.1664, 0.1666, 0.5231], ["C", 0.3273, 0.4968, 0.5209], ["C", 0.4998, 0.8338, 0.5227], ["C", 0.4986, 0.3355, 0.5224], ["C", 0.6678, 0.6657, 0.5232], ["C", 0.8297, 0.9991, 0.5247], ["C", 0.6652, 0.1717, 0.5241], ["C", 0.8371, 0.5031, 0.5226], ["C", 0.0063, 0.8387, 0.5227], ["C", 0.9956, 0.3299, 0.5228], ["Si", 0.1651, 0.6666, 0.4848], ["Si", 0.3327, 0.0006, 0.4861], ["Si", 0.166, 0.1659, 0.4863], ["Si", 0.3317, 0.4981, 0.4843], ["Si", 0.501, 0.8343, 0.485], ["Si", 0.5002, 0.3333, 0.4859], ["Si", 0.6679, 0.6666, 0.4861], ["Si", 0.8331, 0.9999, 0.4869], ["Si", 0.6666, 0.1685, 0.4867], ["Si", 0.8336, 0.4997, 0.486], ["Si", 0.002, 0.8353, 0.4861], ["Si", 0.9979, 0.3315, 0.4862], ["C", 0.1667, 0.5, 0.4735], ["C", 0.3333, 0.8333, 0.4735], ["C", 0.1667, 1.0, 0.4735], ["C", 0.3333, 0.3333, 0.4735], ["C", 0.5, 0.6667, 0.4735], ["C", 0.5, 0.1667, 0.4735], ["C", 0.6667, 0.5, 0.4735], ["C", 0.8333, 0.8333, 0.4735], ["C", 0.6667, 1.0, 0.4735], ["C", 0.8333, 0.3333, 0.4735], ["C", 0.0, 0.6667, 0.4735], ["C", 0.0, 0.1667, 0.4735], ["Si", 0.1667, 0.5, 0.4365], ["Si", 0.3333, 0.8333, 0.4365], ["Si", 0.1667, 1.0, 0.4365], ["Si", 0.3333, 0.3333, 0.4365], ["Si", 0.5, 0.6667, 0.4365], ["Si", 0.5, 0.1667, 0.4365], ["Si", 0.6667, 0.5, 0.4365], ["Si", 0.8333, 0.8333, 0.4365], ["Si", 0.6667, 1.0, 0.4365], ["Si", 0.8333, 0.3333, 0.4365], ["Si", 0.0, 0.6667, 0.4365], ["Si", 0.0, 0.1667, 0.4365], ["C", 0.1667, 0.6667, 0.4242], ["C", 0.3333, 0.0, 0.4242], ["C", 0.1667, 0.1667, 0.4242], ["C", 0.3333, 0.5, 0.4242], ["C", 0.5, 0.8333, 0.4242], ["C", 0.5, 0.3333, 0.4242], ["C", 0.6667, 0.6667, 0.4242], ["C", 0.8333, 0.0, 0.4242], ["C", 0.6667, 0.1667, 0.4242], ["C", 0.8333, 0.5, 0.4242], ["C", 0.0, 0.8333, 0.4242], ["C", 0.0, 0.3333, 0.4242], ["Si", 0.1667, 0.6667, 0.3874], ["Si", 0.3333, 0.0, 0.3874], ["Si", 0.1667, 0.1667, 0.3874], ["Si", 0.3333, 0.5, 0.3874], ["Si", 0.5, 0.8333, 0.3874], ["Si", 0.5, 0.3333, 0.3874], ["Si", 0.6667, 0.6667, 0.3874], ["Si", 0.8333, 0.0, 0.3874], ["Si", 0.6667, 0.1667, 0.3874], ["Si", 0.8333, 0.5, 0.3874], ["Si", 0.0, 0.8333, 0.3874], ["Si", 0.0, 0.3333, 0.3874], ["C", 1.0, 0.5, 0.3752], ["C", 0.1667, 0.8333, 0.3752], ["C", 0.0, 0.0, 0.3752], ["C", 0.1667, 0.3333, 0.3752], ["C", 0.3333, 0.6667, 0.3752], ["C", 0.3333, 0.1667, 0.3752], ["C", 0.5, 0.5, 0.3752], ["C", 0.6667, 0.8333, 0.3752], ["C", 0.5, 1.0, 0.3752], ["C", 0.6667, 0.3333, 0.3752], ["C", 0.8333, 0.6667, 0.3752], ["C", 0.8333, 0.1667, 0.3752], ["Si", 1.0, 0.5, 0.3383], ["Si", 0.1667, 0.8333, 0.3383], ["Si", 0.0, 0.0, 0.3383], ["Si", 0.1667, 0.3333, 0.3383], ["Si", 0.3333, 0.6667, 0.3383], ["Si", 0.3333, 0.1667, 0.3383], ["Si", 0.5, 0.5, 0.3383], ["Si", 0.6667, 0.8333, 0.3383], ["Si", 0.5, 1.0, 0.3383], ["Si", 0.6667, 0.3333, 0.3383], ["Si", 0.8333, 0.6667, 0.3383], ["Si", 0.8333, 0.1667, 0.3383], ["C", 0.1667, 0.6667, 0.3259], ["C", 0.3333, 0.0, 0.3259], ["C", 0.1667, 0.1667, 0.3259], ["C", 0.3333, 0.5, 0.3259], ["C", 0.5, 0.8333, 0.3259], ["C", 0.5, 0.3333, 0.3259], ["C", 0.6667, 0.6667, 0.3259], ["C", 0.8333, 0.0, 0.3259], ["C", 0.6667, 0.1667, 0.3259], ["C", 0.8333, 0.5, 0.3259], ["C", 0.0, 0.8333, 0.3259], ["C", 0.0, 0.3333, 0.3259], ["H", 0.1667, 0.6667, 0.3051], ["H", 0.3333, 0.0, 0.3051], ["H", 0.1667, 0.1667, 0.3051], ["H", 0.3333, 0.5, 0.3051], ["H", 0.5, 0.8333, 0.3051], ["H", 0.5, 0.3333, 0.3051], ["H", 0.6667, 0.6667, 0.3051], ["H", 0.8333, 0.0, 0.3051], ["H", 0.6667, 0.1667, 0.3051], ["H", 0.8333, 0.5, 0.3051], ["H", 0.0, 0.8333, 0.3051], ["H", 0.0, 0.3333, 0.3051], ["Si", 0.0018, 0.5001, 0.0013], ["Si", 0.1695, 0.8331, 0.0004], ["Si", 0.9964, 0.9995, 0.0006], ["Si", 0.1655, 0.3297, 0.9975], ["Si", 0.3334, 0.6649, 0.0026], ["Si", 0.3341, 0.1653, 0.9973], ["Si", 0.5003, 0.5, 0.9975], ["Si", 0.6672, 0.8334, 0.0007], ["Si", 0.4988, 0.9979, 0.0004], ["Si", 0.6728, 0.3382, 0.0003], ["Si", 0.8349, 0.6653, 0.0005], ["Si", 0.833, 0.1645, 0.0005], ["C", 0.1668, 0.6664, 0.0132], ["C", 0.3342, 0.0005, 0.0121], ["C", 0.1669, 0.1649, 0.011], ["C", 0.3328, 0.497, 0.0115], ["C", 0.5014, 0.8333, 0.013], ["C", 0.5016, 0.3334, 0.0106], ["C", 0.6674, 0.6661, 0.0113], ["C", 0.8324, 0.9993, 0.0136], ["C", 0.6661, 0.1666, 0.0112], ["C", 0.8359, 0.5011, 0.0137], ["C", 0.0018, 0.834, 0.0113], ["C", 0.0003, 0.3319, 0.0116], ["Si", 0.1663, 0.6665, 0.0497], ["Si", 0.3334, 0.0005, 0.0489], ["Si", 0.167, 0.1666, 0.0484], ["Si", 0.3331, 0.4986, 0.0486], ["Si", 0.5006, 0.8335, 0.0495], ["Si", 0.5, 0.3333, 0.0482], ["Si", 0.6664, 0.6661, 0.0487], ["Si", 0.8333, 1.0, 0.0497], ["Si", 0.6661, 0.1665, 0.0489], ["Si", 0.8334, 0.5001, 0.0497], ["Si", 0.0007, 0.8337, 0.049], ["Si", 0.0004, 0.3328, 0.0488], ["C", 0.1667, 0.5, 0.0613], ["C", 0.3333, 0.8333, 0.0613], ["C", 0.1667, 1.0, 0.0613], ["C", 0.3333, 0.3333, 0.0613], ["C", 0.5, 0.6667, 0.0613], ["C", 0.5, 0.1667, 0.0613], ["C", 0.6667, 0.5, 0.0613], ["C", 0.8333, 0.8333, 0.0613], ["C", 0.6667, 1.0, 0.0613], ["C", 0.8333, 0.3333, 0.0613], ["C", 0.0, 0.6667, 0.0613], ["C", 0.0, 0.1667, 0.0613], ["Si", 0.1667, 0.5, 0.0983], ["Si", 0.3333, 0.8333, 0.0983], ["Si", 0.1667, 1.0, 0.0983], ["Si", 0.3333, 0.3333, 0.0983], ["Si", 0.5, 0.6667, 0.0983], ["Si", 0.5, 0.1667, 0.0983], ["Si", 0.6667, 0.5, 0.0983], ["Si", 0.8333, 0.8333, 0.0983], ["Si", 0.6667, 1.0, 0.0983], ["Si", 0.8333, 0.3333, 0.0983], ["Si", 0.0, 0.6667, 0.0983], ["Si", 0.0, 0.1667, 0.0983], ["C", 0.1667, 0.6667, 0.1106], ["C", 0.3333, 0.0, 0.1106], ["C", 0.1667, 0.1667, 0.1106], ["C", 0.3333, 0.5, 0.1106], ["C", 0.5, 0.8333, 0.1106], ["C", 0.5, 0.3333, 0.1106], ["C", 0.6667, 0.6667, 0.1106], ["C", 0.8333, 0.0, 0.1106], ["C", 0.6667, 0.1667, 0.1106], ["C", 0.8333, 0.5, 0.1106], ["C", 0.0, 0.8333, 0.1106], ["C", 0.0, 0.3333, 0.1106], ["Si", 0.1667, 0.6667, 0.1474], ["Si", 0.3333, 0.0, 0.1474], ["Si", 0.1667, 0.1667, 0.1474], ["Si", 0.3333, 0.5, 0.1474], ["Si", 0.5, 0.8333, 0.1474], ["Si", 0.5, 0.3333, 0.1474], ["Si", 0.6667, 0.6667, 0.1474], ["Si", 0.8333, 0.0, 0.1474], ["Si", 0.6667, 0.1667, 0.1474], ["Si", 0.8333, 0.5, 0.1474], ["Si", 0.0, 0.8333, 0.1474], ["Si", 0.0, 0.3333, 0.1474], ["C", 1.0, 0.5, 0.1596], ["C", 0.1667, 0.8333, 0.1596], ["C", 0.0, 0.0, 0.1596], ["C", 0.1667, 0.3333, 0.1596], ["C", 0.3333, 0.6667, 0.1596], ["C", 0.3333, 0.1667, 0.1596], ["C", 0.5, 0.5, 0.1596], ["C", 0.6667, 0.8333, 0.1596], ["C", 0.5, 1.0, 0.1596], ["C", 0.6667, 0.3333, 0.1596], ["C", 0.8333, 0.6667, 0.1596], ["C", 0.8333, 0.1667, 0.1596], ["Si", 1.0, 0.5, 0.1965], ["Si", 0.1667, 0.8333, 0.1965], ["Si", 0.0, 0.0, 0.1965], ["Si", 0.1667, 0.3333, 0.1965], ["Si", 0.3333, 0.6667, 0.1965], ["Si", 0.3333, 0.1667, 0.1965], ["Si", 0.5, 0.5, 0.1965], ["Si", 0.6667, 0.8333, 0.1965], ["Si", 0.5, 1.0, 0.1965], ["Si", 0.6667, 0.3333, 0.1965], ["Si", 0.8333, 0.6667, 0.1965], ["Si", 0.8333, 0.1667, 0.1965], ["C", 0.1667, 0.6667, 0.2089], ["C", 0.3333, 0.0, 0.2089], ["C", 0.1667, 0.1667, 0.2089], ["C", 0.3333, 0.5, 0.2089], ["C", 0.5, 0.8333, 0.2089], ["C", 0.5, 0.3333, 0.2089], ["C", 0.6667, 0.6667, 0.2089], ["C", 0.8333, 0.0, 0.2089], ["C", 0.6667, 0.1667, 0.2089], ["C", 0.8333, 0.5, 0.2089], ["C", 0.0, 0.8333, 0.2089], ["C", 0.0, 0.3333, 0.2089], ["H", 0.1667, 0.6667, 0.2297], ["H", 0.3333, 0.0, 0.2297], ["H", 0.1667, 0.1667, 0.2297], ["H", 0.3333, 0.5, 0.2297], ["H", 0.5, 0.8333, 0.2297], ["H", 0.5, 0.3333, 0.2297], ["H", 0.6667, 0.6667, 0.2297], ["H", 0.8333, 0.0, 0.2297], ["H", 0.6667, 0.1667, 0.2297], ["H", 0.8333, 0.5, 0.2297], ["H", 0.0, 0.8333, 0.2297], ["H", 0.0, 0.3333, 0.2297], ["Sr", 0.3852, 0.9981, 0.6527], ["Sr", 0.9498, 0.0462, 0.7154], ["O", 0.0556, 0.4123, 0.7956], ["Sr", 0.3279, 0.1519, 0.7391], ["O", 0.5094, 0.4189, 0.7353], ["Sr", 0.8054, 0.1703, 0.6581], ["O", 0.9782, 0.0372, 0.8278], ["O", 0.9943, 0.5084, 0.9691], ["O", 0.8255, 0.0077, 0.925], ["Sr", 0.9046, 0.8299, 0.6568], ["O", 0.8436, 0.2022, 0.7093], ["O", 0.3168, 0.7389, 0.8045], ["Sr", 0.9815, 0.3516, 0.7443], ["O", 0.6525, 0.0573, 0.7976], ["O", 0.4391, 0.719, 0.7274], ["O", 0.8679, 0.6912, 0.5657], ["O", 0.5937, 0.1849, 0.6764], ["O", 0.3229, 0.7993, 0.689], ["O", 0.3087, 0.1623, 0.789], ["O", 0.8511, 0.4879, 0.7533], ["Sr", 0.0352, 0.9966, 0.7855], ["Sr", 0.6802, 0.3427, 0.7148], ["O", 0.6697, 0.3762, 0.5677], ["Sr", 0.6353, 0.256, 0.7815], ["Sr", 0.6477, 0.4311, 0.6535], ["O", 0.8241, 0.1399, 0.9686], ["Sr", 0.9658, 0.8199, 0.8462], ["O", 0.0176, 0.5027, 0.5666], ["O", 0.6798, 0.8532, 0.9684], ["O", 0.4933, 0.9891, 0.5667], ["Sr", 0.5936, 0.9995, 0.7059], ["Sr", 0.5275, 0.3352, 0.9358], ["Sr", 0.304, 0.4085, 0.7128], ["O", 0.5342, 0.4143, 0.7992], ["Sr", 0.9824, 0.6975, 0.7226], ["O", 0.1625, 0.3237, 0.966], ["Sr", 0.4642, 0.9481, 0.8312], ["O", 0.3435, 0.1695, 0.5672], ["O", 0.7069, 0.676, 0.6314], ["Si", 0.3341, 0.8242, 0.9574], ["O", 0.0021, 0.0021, 0.5686], ["Si", 0.4086, 0.2661, 0.8137], ["O", 0.8601, 0.8147, 0.7411], ["Si", 0.8205, 0.9964, 0.9557], ["O", 0.1613, 0.3331, 0.5663], ["O", 0.3186, 0.3156, 0.9084], ["Sr", 0.8473, 0.405, 0.8852], ["O", 0.8593, 0.5196, 0.9254], ["Sr", 0.2396, 0.251, 0.6557], ["O", 0.1244, 0.2294, 0.751], ["Sr", 0.4706, 0.8801, 0.7677], ["O", 0.1903, 0.1429, 0.6975], ["Sr", 0.595, 0.1783, 0.5952], ["O", 0.7339, 0.89, 0.6833], ["O", 0.5593, 0.9521, 0.6262], ["O", 0.8156, 0.5994, 0.6881], ["O", 0.3321, 0.6821, 0.9704], ["Sr", 0.6646, 0.6012, 0.5877], ["Sr", 0.1194, 0.1978, 0.8661], ["Sr", 0.153, 0.5469, 0.8398], ["Sr", 0.3282, 0.3399, 0.5943], ["O", 0.8224, 0.1719, 0.5697], ["O", 0.4082, 0.9323, 0.8752], ["Si", 0.2879, 0.7097, 0.7168], ["Sr", 0.4013, 0.1646, 0.8751], ["O", 0.4791, 0.972, 0.9678], ["Sr", 0.0862, 0.6496, 0.7833], ["O", 0.8457, 0.6501, 0.9686], ["O", 0.1812, 0.819, 0.568], ["O", 0.157, 0.5422, 0.7119], ["Sr", 0.1712, 0.7985, 0.896], ["O", 0.3345, 0.16, 0.9658], ["O", 0.879, 0.4113, 0.633], ["O", 0.4502, 0.4854, 0.6743], ["O", 0.9839, 0.3209, 0.8597], ["O", 0.3095, 0.3074, 0.8321], ["Sr", 0.1426, 0.1147, 0.9338], ["O", 0.191, 0.8289, 0.9679], ["Sr", 0.9836, 0.6345, 0.5976], ["O", 0.6389, 0.8075, 0.5682], ["Sr", 0.8123, 0.9845, 0.5963], ["O", 0.023, 0.6375, 0.8622], ["Sr", 0.2709, 0.3946, 0.7855], ["O", 0.9503, 0.7531, 0.7998], ["O", 0.4982, 0.5026, 0.966], ["Sr", 0.8833, 0.1894, 0.8199], ["Sr", 0.6426, 0.6657, 0.7093], ["O", 0.4839, 0.186, 0.8286], ["O", 0.7093, 0.3657, 0.9681], ["O", 0.0002, 0.1391, 0.6317], ["Si", 0.8575, 0.5145, 0.9561], ["Sr", 0.176, 0.9925, 0.5961], ["O", 0.6062, 0.2309, 0.9011], ["Sr", 0.5132, 0.7116, 0.6501], ["O", 0.5342, 0.1124, 0.7431], ["Sr", 0.3962, 0.768, 0.5887], ["O", 0.2312, 0.7774, 0.7402], ["Sr", 0.7319, 0.6125, 0.7739], ["O", 0.3438, 0.8028, 0.9271], ["O", 0.1329, 0.9912, 0.8838], ["O", 0.4622, 0.5037, 0.5642], ["O", 0.265, 0.5703, 0.6241], ["Sr", 0.0197, 0.3481, 0.5999], ["O", 0.9643, 0.9918, 0.9683], ["Sr", 0.3218, 0.5057, 0.9379], ["Sr", 0.1095, 0.6006, 0.6563], ["Sr", 0.5833, 0.005, 0.9114], ["O", 0.114, 0.8146, 0.6354], ["O", 0.3935, 0.2011, 0.627]]}, "definitions": "The barrier for holes is the channel's valence edge less the insulator's, and that for electrons is the insulator's conduction edge less the channel's. By our own rule, the glass's valence edge passes over one filled level for every 20 anions, which in oxides usually puts it 0.2 to 0.7 eV under the highest, and with nitrogen can put it further. Its conduction edge passes over up to as many empty levels that are spread over fewer than ten atoms.", "notes_on_the_results": {"known_limit": "Against 12 measured cases on GaN and SiC, ten of this method's conduction edges were within about 0.8 eV, as often high as low. MgO's was about 3 eV too low, and that of an oxide of Al and Ti 1.5 eV too high. So a change in the barrier for electrons between insulators was no better than predicting none. "}, "run_times": ["r²SCAN and HSE06 on the channel's crystal (8 atoms): 8 s on 16 vCPUs (Intel Xeon).", "melt, quench and vibrations of the glass with PET-MAD, 6 runs (103 atoms): 1,619 to 1,664 s each on 4 vCPUs (AMD EPYC).", "r²SCAN relaxation of the glass in the DFT code, 6 runs (103 atoms): 164 to 720 s each on 16 vCPUs (AMD EPYC, Intel Xeon).", "levels of the glass in the DFT code, once with HSE06 and twice with dielectric-dependent PBE0, 6 runs (103 atoms): 266 to 634 s each on 16 vCPUs (AMD EPYC, Intel Xeon).", "melt and quench of the insulator on the channel with PET-MAD, 10 runs (277 atoms): 716 to 1,211 s each on 16 vCPUs (AMD EPYC).", "r²SCAN relaxation of the stack in the DFT code, 10 runs (373 atoms): 279 to 687 s each on 16 vCPUs (AMD EPYC, Intel Xeon)."]}